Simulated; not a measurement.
{"formula": "CaPt7Bi2P2", "space_group": "I4/mmm", "property": "electric field gradients and quadrupole couplings", "method": {"name": "r²SCAN", "program": "dft", "known_error": "In our tests on 74 crystals, 83 quadrupole couplings of various elements lay typically 10% from the measured ones, and within 25% four times in five, though small ones can be far off."}, "notes": ["The gradients are for atoms at rest. Vzz is the tensor's principal value of largest size. A coupling is the size of eQVzz/h, for the isotope's tabulated quadrupole moment Q (Stone, IAEA, INDC(NDS)-0833, 2021, and for Bi arXiv:2503.19488). A site's number counts its element's sites in the structure's order. The gradients are calculated with harder PAW data than usual, which can change the gradients at elements other than Bi by about a tenth.", "Spin–orbit coupling is left out, which can move the gradients at and beside Pt and Bi. In our tests it moved some heavy elements' by next to nothing, and Bi's in Bi₂Se₃ by over half."], "caution": "Some of these results are doubtful; see the notes after them.", "values": {"sites": {"Ca": {"Vzz_1e21_V_per_m2": -0.85, "asymmetry": 0.0, "isotope": "43Ca", "quadrupole_coupling_size_MHz": 0.842, "highest_NQR_line_MHz": 0.18}, "Pt1": {"Vzz_1e21_V_per_m2": null}, "Pt2": {"Vzz_1e21_V_per_m2": null}, "Pt3": {"Vzz_1e21_V_per_m2": null}, "Bi": {"Vzz_1e21_V_per_m2": -23.5, "asymmetry": 0.0, "Vzz_axis": "along c (towards a neighbouring Pt)", "isotope": "209Bi", "quadrupole_coupling_size_MHz": 239, "highest_NQR_line_MHz": 39.9}, "P": {"Vzz_1e21_V_per_m2": -2.65, "asymmetry": 0.0}}}, "structure": {"cell": {"a": 3.987, "c": 29.361}, "sites": [["Ca", "2a", 0, 0, 0], ["Pt", "2b", 0, 0, 0.5], ["Pt", "4e", 0, 0, 0.3062], ["Pt", "8g", 0, 0.5, 0.0745], ["Bi", "4e", 0, 0, 0.2099], ["P", "4e", 0, 0, 0.3838]], "relaxed_in": "r²SCAN", "starting_structure": "a calculated one from the Alexandria database"}, "ground_state": {"method": "r²SCAN", "program": "dft", "energy_above_hull_meV_per_atom": 43, "magnetic_order": "none"}, "notes_on_the_results": {"notes": ["In 10²¹ V/m², Vzz comes out as −28.0 (asymmetry 0.00) at Pt1, −32.6 (asymmetry 0.00) at Pt2 and +14.4 (asymmetry 0.74) at Pt3. That isn't given as a value, since it's what is left of large parts that cancel, on which our codes have disagreed.", "At Bi, a coarser mesh of k-points changes the gradient by 7%.", "By Löwdin's projections, Bi's p orbital along the axis of Vzz holds 1.06 electrons, and the two across it 1.00 each on average. These counts move charge from anions to cations, so they compare only between sites with like neighbours, and to about 0.03 electron. In our tests an imbalance of under 0.2 electron followed the gradient poorly.", "At Ca and P, a coarser mesh of k-points may change the gradient by up to a quarter, or by 0.04 × 10²¹ V/m² where it is small."]}, "run_times": {"this_property": ["r²SCAN single point with electric field gradients (12 atoms, 1,024 k-points, 800 eV cutoff): 62 s on 16 vCPUs (Intel Xeon).", "r²SCAN single point with electric field gradients (12 atoms, 400 k-points, 800 eV cutoff): 1.7 min on 4 vCPUs (Intel Xeon).", "r²SCAN single point (12 atoms, 400 k-points): 46 s on 4 vCPUs (Intel Xeon).", "Together these used 26 vCPU-minutes."]}}